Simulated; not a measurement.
{"formula": "KH2AsO4", "space_group": "I-42d", "property": "electric field gradients and quadrupole couplings", "method": {"name": "r²SCAN", "program": "dft", "known_error": "In our tests on 74 crystals, 83 quadrupole couplings of various elements lay typically 10% from the measured ones, and within 25% four times in five, though small ones can be far off."}, "notes": ["The gradients are for atoms at rest. Vzz is the tensor's principal value of largest size. A coupling is the size of eQVzz/h, for the isotope's tabulated quadrupole moment Q (Stone, IAEA, INDC(NDS)-0833, 2021).", "Our tests had no ²H. Where water or a CH₃, NH₃ or NH₄ group turns, a measured coupling is an average, and can be far smaller.", "The remaining notes are on the crystal's structure and ground state.", "The gap in r²SCAN is typically 20 to 30% too narrow, by our tests."], "caution": "The crystal's structure or ground state is in some doubt; see the notes after the results.", "values": {"sites": {"K": {"Vzz_1e21_V_per_m2": -0.46, "asymmetry": 0.0, "isotope": "39K", "quadrupole_coupling_size_MHz": 0.674, "highest_NQR_line_MHz": 0.337}, "H": {"Vzz_1e21_V_per_m2": 0.42, "asymmetry": 0.2, "isotope": "2H", "quadrupole_coupling_size_MHz": 0.029, "highest_NQR_line_MHz": 0.023}, "As": {"Vzz_1e21_V_per_m2": 1.07, "asymmetry": 0.0, "Vzz_axis": "along c", "isotope": "75As", "quadrupole_coupling_size_MHz": 8.04, "highest_NQR_line_MHz": 4.02}, "O": {"Vzz_1e21_V_per_m2": 12.5, "asymmetry": 0.51, "isotope": "17O", "quadrupole_coupling_size_MHz": 7.74, "highest_NQR_line_MHz": 2.22}}}, "structure": {"cell": {"a": 7.585, "c": 7.111}, "sites": [["K", "4a", 0, 0, 0], ["H", "8d", 0.3442, 0.25, 0.125], ["As", "4b", 0, 0, 0.5], ["O", "16e", 0.0915, 0.6585, 0.8865]], "relaxed_in": "r²SCAN", "starting_structure": "a calculated one from the Materials Project"}, "ground_state": {"method": "r²SCAN", "program": "dft", "energy_above_hull_meV_per_atom": 11, "magnetic_order": "none"}, "notes_on_the_results": {"notes": ["By Löwdin's projections, As's p orbital along the axis of Vzz holds 0.68 electrons, and the two across it 0.65 each on average. These counts move charge from anions to cations, so they compare only between sites with like neighbours, and to about 0.03 electron. In our tests an imbalance of under 0.2 electron followed the gradient poorly.", "The remaining notes are on the crystal's structure and ground state.", "The crystal lies 11 meV per atom above another structure of this formula, one from the Materials Project in space group Fdd2."]}, "run_times": {"this_property": ["r²SCAN single point with electric field gradients (16 atoms, 192 k-points): 15 s on 4 vCPUs (Intel Xeon).", "r²SCAN single point (16 atoms, 192 k-points): 17 s on 4 vCPUs (Intel Xeon).", "Together these used 2.1 vCPU-minutes."]}}